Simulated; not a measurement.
{"formula": "Ba4Nb2O9", "space_group": "P-3m1", "property": "Raman spectrum", "method": {"name": "harmonic modes at Γ, from force constants, Born charges and Raman tensors by perturbation theory in r²SCAN, with Placzek's formula for a powder's areas at 532 nm and 300 K, off resonance", "program": "The DFT code, with our own scripts for the modes, their symmetries and their areas", "known_error": "In our tests on 40 insulators, half of 110 measured Raman lines were met within 1.4%, and nine in ten within 7%; none of those crystals had an imaginary mode at Γ."}, "notes": ["Strongest means of largest area. Widths aren't calculated, and a narrow line may stand taller.", "Only a few kinds of bond are examined in naming a mode's motion, so it may also stretch others.", "The remaining notes are on the crystal's structure and ground state.", "In a wide-gap oxide of Ti, V, Nb, Ta, Mo or W, the gap in r²SCAN is typically 0 to 15% below the measured edge of absorption, by our tests."], "caution": "Some of these results are doubtful; see the notes after them.", "structure": {"cell": {"a": 5.941, "c": 8.32}, "sites": [["Ba", "1a", 0, 0, 0], ["Ba", "1b", 0, 0, 0.5], ["Ba", "2d", "1/3", "2/3", 0.2539], ["Nb", "2d", "1/3", "2/3", 0.8375], ["O", "3e", 0.5, 0, 0], ["O", "6i", 0.1747, 0.8253, 0.7251]], "relaxed_in": "r²SCAN", "starting_structure": "a calculated one from the Materials Project"}, "values": {"lines_allowed_by_symmetry": 9, "strongest_line_cm-1": null, "strongest_line_percent_of_area": null, "strongest_line_efficiency_1e-9_per_cm_per_sr": null, "total_efficiency_1e-9_per_cm_per_sr": null, "lines": [{"frequency_cm-1": 74, "symmetry": "Eg", "area_percent_of_strongest": null, "kinetic_energy_and_motion": "Ba 90%"}, {"frequency_cm-1": 104, "symmetry": "A1g", "area_percent_of_strongest": null, "kinetic_energy_and_motion": "Ba 95%"}, {"frequency_cm-1": 112, "symmetry": "Eg", "area_percent_of_strongest": null, "kinetic_energy_and_motion": "O 73%, Nb 19%"}, {"frequency_cm-1": 231, "symmetry": "A1g", "area_percent_of_strongest": null, "kinetic_energy_and_motion": "Nb 76%, O 21%"}, {"frequency_cm-1": 262, "symmetry": "Eg", "area_percent_of_strongest": null, "kinetic_energy_and_motion": "O 64%, Nb 35%"}, {"frequency_cm-1": 319, "symmetry": "Eg", "area_percent_of_strongest": null, "kinetic_energy_and_motion": "O 71%, Nb 26%"}, {"frequency_cm-1": 388, "symmetry": "A1g", "area_percent_of_strongest": null, "kinetic_energy_and_motion": "O 84%"}, {"frequency_cm-1": 634, "symmetry": "Eg", "area_percent_of_strongest": null, "kinetic_energy_and_motion": "O 88%; stretches Nb–O"}, {"frequency_cm-1": 818, "symmetry": "A1g", "area_percent_of_strongest": null, "kinetic_energy_and_motion": "O 94%; stretches Nb–O"}], "optical_modes_by_where_symmetry_allows_them": {"Raman": "4A1g + 5Eg", "infrared": "7A2u + 9Eu", "neither Raman nor infrared": "2A1u + A2g"}, "mean_electronic_permittivity": 4.06}, "ground_state": {"method": "r²SCAN", "program": "dft", "energy_above_hull_meV_per_atom": 26, "magnetic_order": "none"}, "notes_on_the_results": {"notes": ["By the unsettled areas, the line of largest area, at 104 cm⁻¹ and of symmetry A1g, has an efficiency of 218 × 10⁻⁹ per cm and steradian, and 24% of the area of all the lines. Together, they have 909 × 10⁻⁹ per cm and steradian.", "The line at 818 cm⁻¹ is 98% as strong as the strongest, so a small error could make them change places.", "No strongest line or area counts as a value, since the structure is unstable as calculated.", "In the vibration at 104 cm⁻¹, with the largest move of an atom taken as 0.1 Å, the first-order changes of length include −0.01 to +0.02 Å for Nb–O (1.88 to 2.18 Å long) and −0.08 to +0.01 Å for Ba–O (2.60 to 2.98 Å long, and changing most at 2.72).", "For the three strongest lines by the unsettled areas, the sites with at least 15% of the kinetic energy are: Ba3 (95%) in the A1g line at 104 cm⁻¹; O2 (94%) in the A1g line at 818 cm⁻¹; Ba3 (90%) in the Eg line at 74 cm⁻¹. An element's sites are numbered in the structure's order.", "An imaginary frequency means that in r²SCAN the crystal would distort along that vibration. Moving the atoms along the vibration at 96i cm⁻¹ would lower the space group to P321.", "An imaginary mode, A1u at 96i cm⁻¹, isn't Raman-active, and so isn't among the lines.", "Its harmonic spectrum, by frozen waves, has a mode of 96i cm⁻¹ at Γ, so the crystal may distort at 0 K, and all of this is for the undistorted structure.", "The remaining notes are on the crystal's structure and ground state.", "The crystal lies 26 meV per atom above another structure of this formula, one from the Materials Project in space group P6_3/m."]}, "run_times": {"this_property": ["r²SCAN DFPT Γ-point phonons, permittivity and Born charges with their ground state (15 atoms, 36 k-points, further k-points of its own for the field's response): 33 s on 16 vCPUs (AMD EPYC).", "r²SCAN DFPT Raman tensors and χ⁽²⁾ with their ground state (15 atoms, 18 k-points, 48-point k-mesh for the density and further k-points of its own for the field's response): 78 s on 16 vCPUs (Intel Xeon).", "Together these used 30 vCPU-minutes."]}}